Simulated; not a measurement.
{"formula": "K3LaU2Te6", "space_group": "C2/m", "property": "refractive index and optical absorption", "method": {"name": "r²SCAN+rVV10 by independent particles, moved to HSE06's gap, without excitons, local fields, phonons or spin–orbit coupling", "program": "dft", "known_error": "We have no test on magnets, and in our tests on 54 other crystals with direct gaps over 1.2 eV, it missed the refractive index measured below the gap by 3% on average."}, "notes": ["Spin–orbit coupling, which is left out, splits a partly filled f shell, and may change the gap and this spectrum markedly.", "The onsets share the error of HSE06's gap. We have no test on such magnets, and in our tests on four magnetic dioxides of actinides HSE06 missed the measured gap by 0.3 eV on average.", "The remaining notes are on the crystal's structure and ground state.", "A partly filled 5f shell has several states in r²SCAN, and a calculation can end in one that is up to 0.1 eV per atom above the lowest, with another gap and another ranking of the magnetic orders.", "The ground state's moments on uranium are the spins alone, without the orbital moments that spin–orbit coupling brings. The real moments on uranium, and their order, may be quite different, or they may vanish.", "With moments on an open 5f shell, the gap in r²SCAN+rVV10 was typically one to two thirds of HSE06's in our tests, both without spin–orbit coupling, which may narrow them.", "With spin–orbit coupling a gap in r²SCAN+rVV10 is usually too narrow, so it needn't be nearer the real one than the gap without.", "r²SCAN+rVV10 can choose the wrong magnetic order, or give one to a crystal that really has none."], "caution": "Some of these results are doubtful; see the notes after them.", "structure": {"cell": {"a": 8.006, "b": 13.86, "c": 8.525, "beta": 108.24}, "sites": [["K", "2a", 0, 0, 0], ["K", "4g", 0, 0.3348, 0], ["La", "2d", 0, 0.5, 0.5], ["U", "4h", 0, 0.1667, 0.5], ["Te", "4i", 0.2351, 0, 0.7186], ["Te", "8j", 0.2419, 0.3312, 0.719]], "relaxed_in": "r²SCAN+rVV10", "starting_structure": "a calculated one from the Alexandria database"}, "values": {"refractive_index_at_long_wavelengths": 2.56, "electronic_permittivity": 6.57, "refractive_index_at_589_nm": 2.41, "refractive_index_at_589_nm_by_polarisation": {"at 39° from b": 2.39, "at 41° from c": 2.42, "at 51° from c": 2.44}, "birefringence_at_long_wavelengths": 0.395, "birefringence_at_589_nm": 0.05, "abbe_number": null, "onset_of_direct_absorption_at_1_per_μm_eV": 1.39, "onset_above_band_gap_eV": 0.02, "onset_of_direct_absorption_at_10_per_μm_eV": 1.6, "direct_absorption_at_589_nm_per_μm": 12, "efficiency_of_an_ideal_solar_cell_0.5_μm_thick_by_direct_absorption_percent": 32.4}, "ground_state": {"method": "r²SCAN+rVV10", "program": "dft", "energy_above_hull_meV_per_atom": 0, "magnetic_order": "antiferromagnetic"}, "notes_on_the_results": {"notes": ["Every transition is moved up by 0.81 eV, which makes the least direct gap 1.38 eV, as in HSE06. That is also its band gap, to within 0.02 eV.", "The transition across r²SCAN+rVV10's least direct gap is weak: its Kane energy 2|p|²/m is 0.24 eV, as a mean over polarisations. Several states lie at each end, and the Kane energy is summed over those at one end. The first transition at that point whose mean Kane energy is 1 eV or more lies 1.92 eV higher.", "Some polarisation reaches 1 per μm at 1.38 eV, and at 1.50 eV all of them do, a spread of 0.12 eV. The first polarisation lies at 38° from a and the last nearly perpendicular to the ab plane, 85° apart.", "Up to 8 eV, the mean ε₂, smoothed by 0.1 eV, has peaks of 3.8 at 1.7 eV, 7.0 at 3.8 eV and 8.5 at 6.7 eV.", "Light of 589 nm lies above the direct gap, so the index there is the real part of a complex one, which we haven't tested and which can change fast with the wavelength. The mean index rises by 0.0378 from 656 to 486 nm, for an Abbe number of 37.2, which doesn't count, since the crystal absorbs at or near those wavelengths.", "Sunlight (AM1.5G) offers 33.9 mA/cm² above the band gap of 1.37 eV, of which a film 500 nm thick on a mirror, with no reflection at its front, absorbs 32.8. With only the radiative loss of a perfect absorber with that gap, a film's efficiency would be 32.4%. That is as uncertain as the absorption near the edge.", "The shift exceeds the gap that it corrects, so the strength of the absorption near the edge is uncertain. Where that absorption is strong, the index is uncertain too, even at long wavelengths. In a magnet one shift for all transitions is crude, and those within an ion's own shell, which colour many such crystals, are missing. Its magnetic order, with its orbitals, has less symmetry than the given structure, and so adds to any difference between polarisations. Domains, or warmth, would average that part out. With uranium, spin–orbit coupling could lower the edge by anything from almost nothing to about 1.2 eV, and no value from this spectrum is corrected for that. If p, d or f levels of uranium and Te form a band edge, spin–orbit coupling mixes them, which can brighten a weak or forbidden transition, though not one that parity forbids, and can shrink the spread between polarisations. r²SCAN+rVV10 misplaces the f levels of La and uranium, so the transitions from or to them are unreliable.", "The remaining notes are on the crystal's structure and ground state.", "The ground state's band edges weren't searched for again with spin–orbit coupling, so its gap with that may be too wide."]}, "run_times": {"this_property": ["HSE06 single point with band energies, 2 runs (24 atoms, 8 k-points, bands at 4 k-points, spin-polarised): 29 to 61 min each on 32 vCPUs (Intel Xeon).", "PBEsol+U single point, with its SCF unconverged (24 atoms, 4 k-points, spin-polarised): 8.4 min on 16 vCPUs (Intel Xeon).", "PBEsol+U single point (24 atoms, 4 k-points, spin-polarised): 14 min on 16 vCPUs (Intel Xeon).", "PBEsol+U single point (24 atoms, 4 k-points, spin-polarised): 46 s on 4 vCPUs (Intel Xeon).", "PBEsol+U search for the lowest filling of the orbitals (24 atoms, 4 k-points, spin-polarised, light settings): 21 min on 4 vCPUs (Intel Xeon).", "r²SCAN+rVV10 single point with independent-particle optics, with its SCF unconverged, 4 runs (24 atoms, 64 k-points, spin-polarised): from 36 min (1 k-point for the optics, 113 empty bands) to 59 min (223 empty bands) on 16 vCPUs (Intel Xeon), summing to 3.3 h.", "r²SCAN+rVV10 single point with independent-particle optics, 2 runs (24 atoms, 64 k-points, spin-polarised): 42 min (1 k-point for the optics, 113 empty bands) and 2.7 h (223 empty bands, k·p interpolation between the k-points) on 32 vCPUs (Intel Xeon).", "Together these used 219 vCPU-hours."]}}